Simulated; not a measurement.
{"formula": "Pb(OH)I", "space_group": "Pnma", "property": "phonon spectrum", "method": {"name": "harmonic phonons by finite displacements in r²SCAN", "program": "The DFT code for the forces and phonopy 4.13 for the interpolation, with our own scripts for the force constants and sums", "known_error": "In our tests of r²SCAN on insulators without moments, the highest optical frequency at Γ, without any longitudinal shift, was typically 1.3% from the measured one (91 crystals) and the entropy at 298 K 1.2% (62), with nine in ten within about 6 and 4%, but one soft polar mode was 30% too low."}, "notes": ["The force constants are from frozen waves at 8 distinct wavevectors, on a superlattice that is at least 8 Å across.", "The LO–TO splitting is from Born charges and ε∞ found by perturbation theory with r²SCAN.", "The optical frequencies at Γ are without the shift of the longitudinal modes.", "On a superlattice under 10 Å across the displacements may be off by 5% or more, since it has few of the long waves on which they rest.", "The sums over the modes are given whether or not the crystal survives to each temperature, and leave out anharmonicity and thermal expansion.", "An instability between the calculated wavevectors could be missed, as could a weak one to a uniform strain.", "The Debye temperature is that of a Debye spectrum with the same mean frequency, and can lie far from the usual one, which rests on the sound waves.", "The dispersion's lines are in the reciprocal axes of the conventional cell, and run from Γ up to the wave that doubles the primitive cell. A point with * is interpolated, which is least sure for the lowest branches, and can make a real mode imaginary. At ζ = 0 the longitudinal modes have their shift for that direction. On a superlattice under 10 Å across, a low mode with * can be off by half or more, as one was in our test of HfVGe.", "Wavevectors q are in the reciprocal axes of the conventional cell.", "The vibrations are calculated without spin–orbit coupling, which can shift them with such heavy atoms.", "The remaining notes are on the crystal's structure and ground state.", "The gap in r²SCAN is typically 20 to 30% too narrow, by our tests.", "With spin–orbit coupling a gap in r²SCAN is usually too narrow, so it needn't be nearer the real one than the gap without."], "structure": {"cell": {"a": 7.913, "b": 4.233, "c": 10.558}, "sites": [["Pb", "4c", 0.1803, 0.25, 0.0794], ["O", "4c", 0.3858, 0.25, 0.4656], ["H", "4c", 0.3145, 0.25, 0.3911], ["I", "4c", 0.4483, 0.25, 0.819]], "relaxed_in": "r²SCAN", "starting_structure": "a calculated one from the Materials Project"}, "values": {"has_imaginary_modes": false, "highest_frequency_cm-1": 3724, "optical_frequencies_at_gamma_cm-1": [23, 27, 30, 42, 43, 46, 47, 47, 49, 50, 50, 51, 56, 62, 64, 71, 73, 73, 87, 104, 107, 197, 198, 253, 254, 259, 261, 265, 272, 304, 314, 320, 321, 613, 620, 621, 628, 660, 660, 684, 688, 3719, 3720, 3721, 3722], "highest_longitudinal_frequency_at_gamma_cm-1": 3724, "frequencies_at_zone_boundary_cm-1": {"q = (0, 0, 1/2)": [17, 17, 18, 18, 35, 35, 41, 41, 44, 44, 46, 46, 49, 49, 55, 55, 66, 66, 73, 73, 94, 94, 105, 105, 197, 197, 253, 253, 260, 260, 272, 272, 316, 316, 321, 321, 616, 616, 626, 626, 660, 660, 687, 687, 3720, 3720, 3722, 3722], "q = (1/2, 0, 0)": [21, 21, 24, 24, 31, 31, 40, 40, 44, 44, 48, 48, 49, 49, 58, 58, 62, 62, 75, 75, 82, 82, 108, 108, 196, 196, 254, 254, 260, 260, 268, 268, 317, 317, 325, 325, 618, 618, 624, 624, 669, 669, 683, 683, 3721, 3721, 3723, 3723], "q = (1/2, 0, 1/2)": [21, 21, 25, 25, 33, 33, 42, 42, 46, 46, 47, 47, 49, 49, 58, 58, 63, 63, 75, 75, 78, 78, 108, 108, 197, 197, 254, 254, 260, 260, 268, 268, 320, 320, 321, 321, 618, 618, 625, 625, 671, 671, 677, 677, 3722, 3722, 3722, 3722], "q = (0, 1/2, 1/2)": [32, 32, 34, 34, 46, 46, 50, 50, 56, 56, 58, 58, 68, 68, 71, 71, 72, 72, 74, 74, 96, 96, 102, 102, 228, 228, 232, 232, 239, 239, 242, 242, 322, 322, 328, 328, 626, 626, 660, 660, 663, 663, 668, 668, 3719, 3719, 3720, 3720], "q = (0, 1/2, 0)": [33, 33, 34, 34, 47, 47, 49, 49, 57, 57, 59, 59, 64, 64, 71, 71, 74, 74, 75, 75, 99, 99, 100, 100, 229, 229, 231, 231, 239, 239, 241, 241, 324, 324, 326, 326, 626, 626, 660, 660, 662, 662, 668, 668, 3719, 3719, 3720, 3720], "q = (1/2, 1/2, 1/2)": [33, 33, 33, 33, 53, 53, 53, 53, 57, 57, 57, 57, 66, 66, 66, 66, 73, 73, 73, 73, 99, 99, 99, 99, 230, 230, 230, 230, 240, 240, 240, 240, 325, 325, 325, 325, 641, 641, 641, 641, 665, 665, 665, 665, 3720, 3720, 3720, 3720], "q = (1/2, 1/2, 0)": [34, 34, 34, 34, 52, 52, 52, 52, 57, 57, 57, 57, 66, 66, 66, 66, 73, 73, 73, 73, 99, 99, 99, 99, 230, 230, 230, 230, 240, 240, 240, 240, 325, 325, 325, 325, 640, 640, 640, 640, 666, 666, 666, 666, 3719, 3719, 3719, 3719]}, "dispersion_cm-1": {"(ζ, 0, 0)": {"ζ = 0": [0, 0, 0, 23, 27, 30, 42, 43, 46, 47, 49, 50, 50, 51, 53, 56, 63, 68, 73, 73, 87, 88, 104, 107, 197, 198, 253, 254, 259, 261, 265, 273, 304, 320, 321, 347, 613, 620, 621, 628, 660, 677, 684, 688, 3719, 3721, 3721, 3724], "ζ = 1/4*": [12, 13, 22, 23, 27, 30, 41, 42, 47, 47, 48, 48, 50, 50, 55, 56, 60, 68, 71, 74, 85, 86, 106, 108, 197, 197, 253, 254, 259, 261, 265, 272, 307, 320, 322, 338, 615, 620, 621, 627, 662, 678, 679, 687, 3720, 3721, 3722, 3724], "ζ = 1/2": [21, 21, 24, 24, 31, 31, 40, 40, 44, 44, 48, 48, 49, 49, 58, 58, 62, 62, 75, 75, 82, 82, 108, 108, 196, 196, 254, 254, 260, 260, 268, 268, 317, 317, 325, 325, 618, 618, 624, 624, 669, 669, 683, 683, 3721, 3721, 3723, 3723]}, "(0, ζ, 0)": {"ζ = 0": [0, 0, 0, 23, 27, 30, 43, 46, 47, 47, 49, 50, 50, 51, 56, 62, 63, 71, 73, 73, 80, 87, 104, 107, 198, 253, 254, 259, 261, 264, 265, 272, 304, 314, 320, 321, 620, 621, 628, 650, 660, 660, 684, 688, 3719, 3721, 3721, 3722], "ζ = 1/4*": [19, 23, 25, 28, 35, 41, 47, 51, 55, 56, 58, 59, 61, 63, 64, 68, 72, 73, 77, 79, 81, 84, 98, 102, 230, 238, 239, 240, 242, 255, 260, 265, 311, 312, 323, 325, 625, 628, 640, 656, 663, 664, 673, 675, 3719, 3720, 3720, 3721], "ζ = 1/2": [33, 33, 34, 34, 47, 47, 49, 49, 57, 57, 59, 59, 64, 64, 71, 71, 74, 74, 75, 75, 99, 99, 100, 100, 229, 229, 231, 231, 239, 239, 241, 241, 324, 324, 326, 326, 626, 626, 660, 660, 662, 662, 668, 668, 3719, 3719, 3720, 3720]}, "(0, 0, ζ)": {"ζ = 0": [0, 0, 0, 23, 27, 30, 42, 43, 46, 47, 47, 49, 50, 50, 51, 62, 63, 71, 73, 73, 87, 98, 104, 107, 197, 198, 253, 254, 259, 261, 272, 272, 314, 320, 320, 321, 613, 620, 621, 628, 660, 660, 686, 688, 3719, 3721, 3722, 3722], "ζ = 1/4*": [10, 10, 19, 22, 24, 34, 42, 44, 45, 46, 47, 48, 48, 49, 52, 59, 64, 69, 73, 73, 90, 97, 104, 107, 197, 198, 253, 253, 259, 261, 272, 272, 314, 318, 320, 321, 614, 618, 623, 627, 660, 660, 686, 688, 3720, 3721, 3722, 3722], "ζ = 1/2": [17, 17, 18, 18, 35, 35, 41, 41, 44, 44, 46, 46, 49, 49, 55, 55, 66, 66, 73, 73, 94, 94, 105, 105, 197, 197, 253, 253, 260, 260, 272, 272, 316, 316, 321, 321, 616, 616, 626, 626, 660, 660, 687, 687, 3720, 3720, 3722, 3722]}}, "density_of_states": {"bin_width_cm-1": 200, "percent_of_modes": [50, 25, 0, 17, 0, 0, 0, 0, 0, 0, 0, 0, 0, 0, 0, 0, 0, 0, 8]}, "mean_frequency_cm-1": 515, "mean_frequency_by_element_cm-1": {"Pb": 63, "O": 347, "H": 1588, "I": 62}, "debye_temperature_of_the_mean_frequency_K": 988, "widest_gap_cm-1": 3031, "branch_groups": [{"branches": 24, "range_cm-1": [0, 109], "kinetic_energy_percent": {"I": 50, "Pb": 48}}, {"branches": 8, "range_cm-1": [196, 278], "kinetic_energy_percent": {"O": 90}}, {"branches": 4, "range_cm-1": [304, 347], "kinetic_energy_percent": {"O": 90}}, {"branches": 8, "range_cm-1": [613, 688], "kinetic_energy_percent": {"H": 93}}, {"branches": 4, "range_cm-1": [3719, 3724], "kinetic_energy_percent": {"H": 94}}], "zero_point_energy_meV_per_atom": 95.8, "vibrational_free_energy_meV_per_atom": {"50 K": 94, "100 K": 87, "200 K": 64, "298 K": 32, "600 K": -103, "1000 K": -335}, "vibrational_entropy_J_per_K_mol_atoms": {"50 K": 8.5, "100 K": 16.7, "200 K": 27.7, "298 K": 35.2, "600 K": 49.8, "1000 K": 61.2}, "isochoric_heat_capacity_J_per_K_mol_atoms": {"50 K": 9.9, "100 K": 13.8, "200 K": 17.7, "298 K": 19.7, "600 K": 21.9, "1000 K": 22.8}, "isochoric_specific_heat_at_298_K_J_per_g_K": 0.225, "mean_on_site_force_constant_N_per_m": {"Pb": 79, "O": 334, "H": 274, "I": 32}, "rms_displacement_along_one_axis_at_298_K_Å": {"Pb": 0.158, "O": 0.139, "H": 0.219, "I": 0.146}, "rms_displacement_along_one_axis_at_0_K_Å": {"Pb": 0.043, "O": 0.067, "H": 0.151, "I": 0.048}, "rms_displacement_by_axis_at_298_K_Å": {"Pb": {"a": 0.159, "b": 0.14, "c": 0.174}, "O": {"a": 0.139, "b": 0.123, "c": 0.154}, "H": {"a": 0.22, "b": 0.237, "c": 0.198}, "I": {"a": 0.149, "b": 0.141, "c": 0.148}}}, "ground_state": {"method": "r²SCAN", "program": "dft", "energy_above_hull_meV_per_atom": 0, "magnetic_order": "none"}, "notes_on_the_results": {"notes": ["The zone's boundary is listed only where a wave doubles the cell. The softest mode there has 78% of its kinetic energy on Pb and 18% on I, and moves the atoms mostly along b. Pb moves furthest."]}, "run_times": {"this_property": ["r²SCAN single point, 17 runs (16 atoms, 48 k-points): 18 to 31 s each on 4 vCPUs (AMD EPYC), summing to 7.5 min.", "r²SCAN single point, 48 runs (32 atoms, 24 k-points): 13 to 22 s each on 16 vCPUs, summing to 13 min.", "r²SCAN DFPT permittivity and Born charges with their ground state (16 atoms, 36 k-points, further k-points of its own for the field's response): 23 s on 16 vCPUs (AMD EPYC).", "phonopy, phonon spectrum and thermal properties from given force constants (16 atoms): 3 s on 4 vCPUs (AMD EPYC).", "phonopy, phonon density of states from given force constants (16 atoms): 2 s on 4 vCPUs (AMD EPYC).", "phonopy, phonon dispersion from given force constants (16 atoms): 2 s on 4 vCPUs (AMD EPYC).", "Together these used 4.1 vCPU-hours."]}}